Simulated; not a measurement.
{"formula": "CuNiSe4", "space_group": "C2/m", "property": "magnetic ground state among collinear orders", "method": {"name": "r²SCAN", "program": "dft", "known_error": "On metals of V to Ni other than oxides and halides in our tests, it told rightly whether a magnet has a net moment or is an antiferromagnet in 82 of 96, made strong magnets' net moments 14% too large on average, and gave moments to 13 of 22 that have no magnetic order. Its competing phases and elements may have used any of our builds. Put on one zero, their energies agreed within 0.13 meV per atom in nine of ten, but about one magnetic run in fifty ended in another state."}, "structure": {"cell": {"a": 11.412, "b": 3.605, "c": 6.361, "beta": 121.97}, "sites": [["Cu", "2a", 0, 0, 0], ["Ni", "2d", 0, 0.5, 0.5], ["Se", "4i", 0.1182, 0, 0.4384], ["Se", "4i", 0.3566, 0, 0.0576]], "relaxed_in": "r²SCAN", "starting_structure": "a calculated one from the Alexandria database"}, "values": {"magnetic_order": "none", "kind_of_order_is_decided_in_this_method": true, "net_moment_μB_per_formula_unit": 0.0}, "ground_state": {"method": "r²SCAN", "program": "dft", "energy_above_hull_meV_per_atom": 66}, "notes_on_the_results": {"notes": ["Another structure of this formula, one built by analogy with a form of CuMnSe₄, in space group P2_1/c, lies 65 meV per atom below the crystal.", "No lower state came from starting with parallel or opposed spins. The first, coarse run had moments, which died in the relaxation."]}}